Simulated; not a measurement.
{"formula": "Sr4PtAg", "space_group": "P4/mmm", "property": "Bader charges", "method": {"name": "r²SCAN, with Bader's analysis of the density", "program": "our DFT code", "known_error": "In our tests on over 100 crystals, our DFT code's and VASP's mean charges of an element differed by 0.01 e in the median, and by about 0.3 e at most, in perchlorates, where our DFT code's match a calculation with all the electrons."}, "notes": ["A Bader charge is not an oxidation state: in a salt it's usually smaller, and in an alloy it also counts how the atoms share the space.", "Our own script averages the atoms' charges, and gives any maximum of the density on a bond between two like atoms of a non-metal or metalloid to those atoms.", "Electrons between the atoms, as in an electride, count as an atom's unless the density has a maximum there.", "The values leave out spin–orbit coupling."], "structure": {"cell": {"a": 5.342, "c": 7.621}, "sites": [["Sr", "4i", 0, 0.5, 0.2376], ["Pt", "1a", 0, 0, 0], ["Ag", "1d", 0.5, 0.5, 0.5]], "relaxed_in": "r²SCAN", "starting_structure": "a calculated one from the Alexandria database"}, "values": {"mean_charges_e": {"Sr": 1.17, "Pt": -2.56, "Ag": -2.14}, "mean_basin_volumes_Å3": {"Sr": 25.8, "Pt": 56.1, "Ag": 58.1}}, "ground_state": {"method": "r²SCAN", "program": "our DFT code", "energy_above_hull_meV_per_atom": 76, "magnetic_order": "none"}, "run_times": {"this_property": ["Our DFT code, r²SCAN single point with Bader charges (6 atoms, 392 k-points): 19 s on 4 vCPUs (Intel Xeon)."]}}